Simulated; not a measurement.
{"formula": "Ba2ZnRhO6", "space_group": "Fm-3m", "property": "orbital make-up of the electronic states", "method": {"name": "r²SCAN, with Löwdin's projections of the states", "program": "our DFT code", "known_error": "In our tests on 61 crystals, our DFT code and VASP agreed within 0.05 eV on a centre and 1 point on a share nine times in ten, but another choice of orbitals often changes a share by 10 to 60% of itself, and typically moves a centre by 0.1 eV, or by 0.3 for an early metal's d and 0.7 for a metal's p."}, "notes": ["Our DFT code projects the states on free atoms' orbitals, made orthogonal by Löwdin's method, and our own script averages over energy, so counts and shares are approximate.", "A shell's centre is the mean energy of the middle 80% of its filled states, over all its element's atoms, and its marks are the means around their 10% and 90% points. Its count includes its share of the bonds, so a formally empty shell has one too.", "What a shell has below the lowest energy that is counted, as in the 2s bands of N, O and F, is left out, so its count can be short.", "In our tests against measurement (in arXiv:1505.05245 and arXiv:2007.11150), r²SCAN put the d states of Zn and Cd 1.6 to 3.2 eV too high.", "Energies are from the valence-band top, and states are counted down to −12 eV, or −17 for Ba 5p and Zn 3d. A shell may have gaps between its marks, so its centre is a mean and needn't be a level. Weight in a distant band can pull a mark far out, and the centre too.", "The shares of the highest filled and the lowest empty state are means over any states that are degenerate with them. Those within 0.3 eV can differ, since a flatter band nearby can outweigh that state.", "The rest of the states lies in shells that aren't named, such as most elements' outer s, or in no orbital, as between the atoms. Most metals' empty p shells aren't projected on, so their neighbours' counts and shares take in part of that weight.", "The empty d shell of Ba is projected on for the shares, and not for the counts.", "The d shell of Ba is wide enough to take in part of the neighbours' states, so its weight in the filled states can be too high.", "These states are calculated without spin–orbit coupling, which would split Ba 5p.", "The remaining notes are on the crystal's structure and ground state.", "r²SCAN can choose the wrong magnetic order, or give one to a crystal that really has none."], "caution": "The crystal's structure or ground state is in some doubt; see the notes after the results.", "structure": {"cell": {"a": 8.07}, "sites": [["Ba", "8c", 0.25, 0.25, 0.25], ["Zn", "4a", 0, 0, 0], ["Rh", "4b", 0.5, 0.5, 0.5], ["O", "24e", 0.2595, 0, 0]], "relaxed_in": "r²SCAN", "starting_structure": "a calculated one from the Alexandria database"}, "values": {"filled_shells": {"Ba 5p": {"electrons_per_atom": 5.9, "centre_eV": -10.3, "lower_mark_eV": -10.6, "upper_mark_eV": -8.9}, "Zn 3d": {"electrons_per_atom": 9.9, "centre_eV": -4.92, "lower_mark_eV": -5.9, "upper_mark_eV": -2.8}, "Rh 4d": {"electrons_per_atom": 6.5, "centre_eV": -4.66, "lower_mark_eV": -6.4, "upper_mark_eV": -1.0}, "O 2p": {"electrons_per_atom": 5.1, "centre_eV": -2.12, "lower_mark_eV": -5.6, "upper_mark_eV": -0.4}}, "shares_within_0.3_eV_of_the_valence_band_top_percent": {"O 2p": 83, "Rh 4d": 11, "Ba 5d": 2, "Zn 3d": 1, "the rest": 3}, "shares_within_0.3_eV_of_the_conduction_band_bottom_percent": {"O 2p": 49, "Rh 4d": 43, "Ba 5d": 4, "the rest": 3}, "shares_of_the_highest_filled_state_percent": {"O 2p": 98, "Ba 5d": 1, "the rest": 1}, "shares_of_the_lowest_empty_state_percent": {"Rh 4d": 45, "O 2p": 42, "Ba 5d": 6, "Zn 3d": 2, "the rest": 5}}, "ground_state": {"method": "r²SCAN", "program": "our DFT code", "energy_above_hull_meV_per_atom": 0, "magnetic_order": "antiferromagnetic"}, "notes_on_the_results": {"notes": ["The highest energy at which Ba 5p holds most of the states is −9.98 eV, and the next band begins 3.05 eV above that.", "The remaining notes are on the crystal's structure and ground state.", "Without a U, the gap in r²SCAN of a compound with moments on an open d shell can be several times too narrow.", "The ground state leaves out spin–orbit coupling, which is strong on Rh, and can change or remove the moments, and with them the order and any gap."]}, "run_times": {"this_property": ["Our DFT code, r²SCAN single point with density of states, 2 runs (20 atoms, 100 k-points, 700-point k-mesh for the density of states, spin-polarised): 48 to 49 s each on 16 vCPUs (AMD EPYC).", "Of these, the runs added for the analysis of the shells (methods run: r²SCAN) used 13 vCPU-minutes.", "Of these, the runs added for the analysis of the band edges (methods run: r²SCAN) used 13 vCPU-minutes.", "A calculation may also rest on runs that weren't added for it."]}}